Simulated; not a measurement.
{"formula": "SrAu2Al", "space_group": "Pnma", "property": "relaxed structure and formation energy", "method": {"name": "r²SCAN", "program": "our DFT code", "known_error": "On alloys and other crystals with few anions or none in our tests, it missed measured formation enthalpies by 0.05 eV per atom and volumes by 1.5% on average. Its competing phases and elements may have used any of our builds. Put on one zero, their energies agreed within 0.13 meV per atom in nine of ten, but about one magnetic run in fifty ended in another state."}, "notes": ["A learned potential took the relaxation's first steps, and DFT finished it. No distortion of lower symmetry was looked for, except any that an order of spins or orbitals brings, so the crystal may be unstable against one.", "The values with spin–orbit coupling rest on a further run, with no atom moved. All the others leave it out. In our tests on six compounds, our DFT code and VASP differed by 0.01 eV per atom on average in the coupling's effect on the formation energy.", "The hull is built from a list of measured and predicted phases of these elements, in the same method. Most of those were relaxed by a learned potential and then loosely by DFT, which in a few left the potential's cell as it was.", "In our tests the cohesive energies of 22 transition metals missed by 0.4 eV per atom on average, and a compound carries its elements' errors in proportion.", "The states at the Fermi level are averaged over about 0.1 eV.", "The formation energy is relative to fcc Sr (ferromagnetic in r²SCAN, unlike the real metal; the moments lower that metal by about 8 meV per Sr atom), fcc Au and fcc Al."], "values": {"formation_energy_eV_per_atom": -0.709, "energy_above_hull_meV_per_atom": 45, "cohesive_energy_eV_per_atom": 3.77, "band_gap_eV": 0.0, "states_at_fermi_level_per_eV_per_atom": 0.28, "unenhanced_sommerfeld_coefficient_mJ_per_K2_per_mol_of_atoms": 0.67, "density_g_per_cm3": 9.48, "volume_Å3_per_atom": 22.27, "magnetic_order": "none", "formation_energy_with_spin_orbit_eV_per_atom": -0.724, "band_gap_with_spin_orbit_eV": 0.0, "states_at_fermi_level_with_spin_orbit_per_eV_per_atom": 0.27, "dimensions_of_bonding": 3, "is_polar": false, "nearest_neighbours_Å": {"Au–Al": 2.62, "Sr–Au": 3.14}, "neighbours": {"Sr": "8 Au at 3.14 to 3.36 Å, 5 Al at 3.34 to 3.87 Å and 4 Sr (2 at 4.06 and 2 at 4.09 Å)", "Au": "3 Al (1 at 2.62, 1 at 2.68 and 1 at 2.85 Å), 2 Au at 2.79 and 3.00 Å and 4 Sr at 3.14 to 3.36 Å", "Al": "6 Au (2 at 2.62, 2 at 2.68 and 2 at 2.85 Å) and 3 Sr (1 at 3.34, 1 at 3.44 and 1 at 3.46 Å)"}, "lowest_mixture_of_other_formulas": [{"formula": "SrAu2Al2", "space_group": "I4/mmm", "share_of_atoms": 0.625, "formation_energy_eV_per_atom": -0.701, "structure_is_from": "OQMD"}, {"formula": "SrAu2", "space_group": "Imma", "share_of_atoms": 0.375, "formation_energy_eV_per_atom": -0.793, "structure_is_from": "the Materials Project"}], "energy_above_that_mixture_meV_per_atom": 27}, "structure": {"cell": {"a": 7.8, "b": 7.064, "c": 6.467}, "sites": [["Sr", "4c", 0.0172, 0.25, 0.1536], ["Au", "8d", 0.1754, 0.0528, 0.5767], ["Al", "4c", 0.3628, 0.25, 0.8487]], "relaxed_in": "r²SCAN", "before_relaxation": {"source": "a calculated one from the Alexandria database", "space_group": "Pnma", "cell": {"a": 7.882, "b": 7.193, "c": 6.393}, "sites": [["Sr", "4c", 0.0199, 0.25, 0.1488], ["Au", "8d", 0.176, 0.0529, 0.5826], ["Al", "4c", 0.3674, 0.25, 0.8533]]}}, "notes_on_the_results": {"notes": ["The crystal lies 45 meV per atom above another structure of this formula, one built by analogy with a form of SrAu₂Cd, in space group Pnma too but with its atoms arranged differently. That structure has a formation energy of −0.754 eV per atom and 23.1 Å³ per atom, and is listed with 16 atoms in its primitive cell. On its own mesh of k-points, that structure's gap is zero in r²SCAN.", "The relaxed crystal is itself among the listed phases, one from Alexandria.", "No lower state came from starting with parallel spins.", "Its electrons could fill whole bands, but these overlap the next by at least 0.89 eV."]}, "run_times": {"relaxation_and_ground_state": ["The learned potential PET-MAD, first guess at the structure, which DFT may not use (16 atoms): 18 s on 4 vCPUs (AMD EPYC).", "Our DFT code, r²SCAN single point, 2 runs (16 atoms): 25 s (96 k-points, light settings) and 44 s (36 k-points, spin-polarised) on 4 vCPUs (Intel Xeon).", "Our DFT code, r²SCAN single point, 3 runs (16 atoms): from 6 s to 24 s (both of those: 96 k-points, spin-polarised, light settings) on 16 vCPUs, summing to 39 s.", "Our DFT code, r²SCAN relaxation (16 atoms, 120 k-points, 6 steps): 28 s on 16 vCPUs (Intel Xeon).", "Our DFT code, r²SCAN single point with band energies (16 atoms, 128 k-points, bands at 142 k-points): 12 s on 16 vCPUs (AMD EPYC).", "Our DFT code, r²SCAN single point with density of states (16 atoms, 54 k-points, 432-point k-mesh for the density of states): 20 s on 16 vCPUs (Intel Xeon).", "Our DFT code, r²SCAN+SOC single point with density of states (16 atoms, 54 k-points, 432-point k-mesh for the density of states): 51 s on 16 vCPUs (Intel Xeon).", "Together these used 46 vCPU-minutes."]}}